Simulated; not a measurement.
{"formula": "TlTbP2Se6", "space_group": "P2_1", "property": "electric field gradients and quadrupole couplings", "method": {"name": "r²SCAN+rVV10", "program": "our DFT code", "known_error": "In our tests on 74 crystals, 83 quadrupole couplings of various elements lay typically 10% from the measured ones, and within 25% four times in five, though small ones can be far off."}, "notes": ["The gradients are for atoms at rest. Vzz is the tensor's principal value of largest size. A site's number counts its element's sites in the structure's order.", "Spin–orbit coupling is left out, which can move the gradients at and beside Tl. In our tests it moved some heavy elements' by next to nothing, and Bi's in Bi₂Se₃ by over half.", "We haven't compared a gradient at Tl with measurement, so the known error doesn't cover it.", "The remaining notes are on the crystal's structure and ground state.", "Tb is calculated as trivalent, with its 4f electrons held in the core, so their moment and levels are left out. Its PAW file is pslibrary's, regenerated with an added f projector that was set by agreement with VASP.", "The gap in r²SCAN+rVV10 is typically 20 to 30% too narrow, by our tests.", "The ground state's values with spin–orbit coupling are our DFT code's without it, plus the changes that VASP finds in r²SCAN, since our DFT code can't add it with our PAW files that hold 4f electrons in the core."], "caution": "Some of these results are doubtful; see the notes after them.", "structure": {"cell": {"a": 6.761, "b": 7.54, "c": 10.163, "beta": 90.83}, "sites": [["Tl", "2a", 0.1824, 0, 0.4916], ["Tb", "2a", 0.2862, 0.7779, 0.9981], ["P", "2a", 0.1865, 0.2865, 0.8225], ["P", "2a", 0.3125, 0.5065, 0.7012], ["Se", "2a", 0.0917, 0.6915, 0.2601], ["Se", "2a", 0.0993, 0.7178, 0.7297], ["Se", "2a", 0.129, 0.4113, 0.0164], ["Se", "2a", 0.3517, 0.411, 0.5057], ["Se", "2a", 0.425, 0.0859, 0.8275], ["Se", "2a", 0.4267, 0.0875, 0.1752]], "relaxed_in": "r²SCAN+rVV10", "starting_structure": "a calculated one from the Materials Project"}, "values": {"sites": {"Tl": {"Vzz_1e21_V_per_m2": 4.89, "asymmetry": 0.2}, "Tb": {"Vzz_1e21_V_per_m2": null}, "P1": {"Vzz_1e21_V_per_m2": -1.54, "asymmetry": 0.9, "Vzz_axis": "at 45° to its shortest bond (to Se)"}, "P2": {"Vzz_1e21_V_per_m2": 1.56, "asymmetry": 0.91, "Vzz_axis": "at 81° to its shortest bond (to Se)"}, "Se1": {"Vzz_1e21_V_per_m2": 44.3, "asymmetry": 0.23}, "Se2": {"Vzz_1e21_V_per_m2": 43.1, "asymmetry": 0.18}, "Se3": {"Vzz_1e21_V_per_m2": 43.3, "asymmetry": 0.25}, "Se4": {"Vzz_1e21_V_per_m2": 44.8, "asymmetry": 0.21}, "Se5": {"Vzz_1e21_V_per_m2": 42.6, "asymmetry": 0.15}, "Se6": {"Vzz_1e21_V_per_m2": 41.9, "asymmetry": 0.01}}}, "ground_state": {"method": "r²SCAN+rVV10", "program": "our DFT code", "energy_above_hull_meV_per_atom": 0, "magnetic_order_without_4f_moments": "none"}, "notes_on_the_results": {"notes": ["In 10²¹ V/m², Vzz comes out as +5.18 (asymmetry 0.98) at Tb. That isn't given as a value, since the 4f electrons are frozen as a round shell, which leaves out their own gradient.", "By Löwdin's projections, P1's p orbital along the axis of Vzz holds 1.04 electrons, and the two across it 0.99 each on average; P2's p orbital along the axis of Vzz holds 1.01 electrons, and the two across it 1.01 each on average. These counts move charge from anions to cations, so they compare only between sites with like neighbours, and to about 0.03 electron. In our tests an imbalance of under 0.2 electron followed the gradient poorly.", "Where the asymmetry is near 1, Vzz's sign and axis say little."]}, "run_times": {"this_property": ["Our DFT code, r²SCAN+rVV10 single point with electric field gradients (20 atoms, 72 k-points): 28 s on 16 vCPUs (AMD EPYC).", "Our DFT code, r²SCAN+rVV10 single point (20 atoms, 72 k-points): 40 s on 16 vCPUs (AMD EPYC).", "Together these used 18 vCPU-minutes."]}}